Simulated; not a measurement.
{"material": "amorphous Y₀.₈Sr₀.₂O₁.₄ on Si", "family": "amorphous insulators on silicon, germanium and other cubic channels", "design": {"channel": "Si", "host": "Y", "guest": "Sr", "share": 0.2, "nitrogen": 0}, "what": "one periodic stack of amorphous Y₀.₈Sr₀.₂O₁.₄ and Si(001), with two interfaces", "formula": "Sr9Y36O79Si88", "method": "A stack is periodic, with two abrupt interfaces on Si(001), and has no native oxide, interlayer, hydrogen or fixed charge. The insulator has just enough extra anions to take the electrons of the faces' cut bonds. The insulator was melted and quenched between the faces by the learned potential PET-MAD, with every mass set to 25 u, under restraints that keep the channel whole, its back bonds free of anions, the anions apart and the film unpolarised. Then r²SCAN relaxed it for up to about eight steps at one k-point, with the channel's inner planes held, and lined up the two sides by the potentials at their atoms. The insulator's edges are medians over 6 cells of the glass alone, which PET-MAD quenched and r²SCAN relaxed. They are from PBE0 with 1/ε∞ of exact exchange, in one snapshot of PET-MAD's zero-point and 300 K vibrations. The channel's edges are HSE06's at r²SCAN's lattice, with the valence edge raised as spin–orbit coupling raises r²SCAN's. The code is our DFT code, but for the channel's lattice and spin–orbit shift and the glass's ε∞, which are VASP's.", "check_against_measurements": {"summary": "This method failed its check, against internal photoemission from one group on 12 channels and photoemission from seven groups on silicon. Between channels, a change in the insulator's conduction edge over the channel's valence edge was 0.68 eV off (root mean square), where 0.5 was allowed and predicting no change gives 0.70. A change of insulator was 0.69 eV off for electrons, against 0.64, and 0.87 for holes, against 0.92. Without silica, both were about twice as far off as predicting no change. Against internal photoemission, the conduction edges of insulators other than silica lay 0.5 eV too low on silicon, on average, and 0.5 eV too high on germanium. Barriers for holes were 0.7 eV too high on average, and Al₂O₃'s and HfO₂'s on silicon 0.9 to 2.3 eV too high. Nine of the alloy channels weren't compared, SiGe among them. The channel's gap, which the barrier for electrons subtracts, is unchecked, as are the density, the permittivity and the bonds.", "properties": {}}, "caveats": ["The potential feels no long-range field, and it sets where the ions near the interface end up, and so the interface's dipole. Melting eight pairs again in r²SCAN moved their mean barriers by up to 0.7 eV, and the standard errors leave that out.", "A stack has a gap if r²SCAN gives it over 0.3 eV at its one k-point. The others are averaged in, and the mean is unsound if they are the majority.", "By our own rule, a cell is partly crystallised if its cations' strongest Bragg peak is over half a perfect crystal's. Glassy ones have 0.15 to 0.4 of it, and some lie between.", "The hybrid's gaps of these glasses can miss those of real films by about 2 eV either way. Silica's is 9.9 eV against a measured 8.9 (Afanas'ev and Stesmans, 2000)."], "against_photoemission": "This very pair wasn't compared. In the check's Y₂O₃ on Si, the insulator's conduction edge over the channel's valence edge is 0.13 eV below the median of 2 series of measurements (whose values span 0.4 eV), and the barrier for holes is 0.14 eV below the median of 2 series of measurements (whose values span 0.8 eV). This design may miss by another amount.", "this_stack": {"electron_barrier_ev": 1.127, "hole_barrier_ev": 3.06, "r2scan_gap_at_one_k_point_ev": 0.918}, "mean_of_all_stacks": {"electron_barrier_ev": 1.334, "hole_barrier_ev": 2.851, "percent_with_a_gap": 100.0}, "partly_crystallised": false, "strongest_bragg_peak_of_the_cations": 0.304, "mean_atom_of_the_channel_faces": {"bonds_to_insulator_anions": 2.062, "bonds_to_insulator_cations": 0.0, "bonds_along_the_face": 0.0, "share_with_under_four_bonds": 0.0}, "largest_force_left_ev_angstrom": 0.103, "quench_ps": 13.8, "structure_from_learned_potential": {"lattice_angstrom": [[10.88, 0.0, 0.0], [0.0, 10.88, 0.0], [0.0, 0.0, 32.345]], "sites_fractional": [["Si", 0.9717, 0.9797, 0.4189], ["Si", 0.2654, 0.2686, 0.4241], ["Si", 0.9888, 0.4776, 0.4232], ["Si", 0.2579, 0.7806, 0.4209], ["Si", 0.4821, 0.9823, 0.4181], ["Si", 0.779, 0.2707, 0.4198], ["Si", 0.4873, 0.4653, 0.4207], ["Si", 0.7589, 0.768, 0.4217], ["Si", 0.1275, 0.3737, 0.3796], ["Si", 0.3715, 0.1281, 0.38], ["Si", 0.1184, 0.8775, 0.3772], ["Si", 0.3732, 0.6231, 0.3842], ["Si", 0.6313, 0.3717, 0.3772], ["Si", 0.8772, 0.1276, 0.3772], ["Si", 0.6243, 0.8739, 0.3771], ["Si", 0.874, 0.622, 0.3827], ["Si", 0.0039, 0.2508, 0.3362], ["Si", 0.2488, 0.0025, 0.3367], ["Si", 0.997, 0.745, 0.3373], ["Si", 0.2506, 0.5026, 0.3381], ["Si", 0.5008, 0.2472, 0.3366], ["Si", 0.749, 0.0022, 0.3361], ["Si", 0.4963, 0.7454, 0.3378], ["Si", 0.7513, 0.5032, 0.3368], ["Si", 0.125, 0.125, 0.2943], ["Si", 0.375, 0.375, 0.2943], ["Si", 0.125, 0.625, 0.2943], ["Si", 0.375, 0.875, 0.2943], ["Si", 0.625, 0.125, 0.2943], ["Si", 0.875, 0.375, 0.2943], ["Si", 0.625, 0.625, 0.2943], ["Si", 0.875, 0.875, 0.2943], ["Si", 0.0, 0.0, 0.2523], ["Si", 0.25, 0.25, 0.2523], ["Si", 0.0, 0.5, 0.2523], ["Si", 0.25, 0.75, 0.2523], ["Si", 0.5, 0.0, 0.2523], ["Si", 0.75, 0.25, 0.2523], ["Si", 0.5, 0.5, 0.2523], ["Si", 0.75, 0.75, 0.2523], ["Si", 0.125, 0.375, 0.2102], ["Si", 0.375, 0.125, 0.2102], ["Si", 0.125, 0.875, 0.2102], ["Si", 0.375, 0.625, 0.2102], ["Si", 0.625, 0.375, 0.2102], ["Si", 0.875, 0.125, 0.2102], ["Si", 0.625, 0.875, 0.2102], ["Si", 0.875, 0.625, 0.2102], ["Si", 0.0, 0.25, 0.1682], ["Si", 0.25, 0.0, 0.1682], ["Si", 0.0, 0.75, 0.1682], ["Si", 0.25, 0.5, 0.1682], ["Si", 0.5, 0.25, 0.1682], ["Si", 0.75, 0.0, 0.1682], ["Si", 0.5, 0.75, 0.1682], ["Si", 0.75, 0.5, 0.1682], ["Si", 0.125, 0.125, 0.1261], ["Si", 0.375, 0.375, 0.1261], ["Si", 0.125, 0.625, 0.1261], ["Si", 0.375, 0.875, 0.1261], ["Si", 0.625, 0.125, 0.1261], ["Si", 0.875, 0.375, 0.1261], ["Si", 0.625, 0.625, 0.1261], ["Si", 0.875, 0.875, 0.1261], ["Si", 0.0011, 0.9975, 0.0847], ["Si", 0.2432, 0.2591, 0.0836], ["Si", 0.9998, 0.5026, 0.0812], ["Si", 0.2501, 0.7504, 0.0839], ["Si", 0.5016, 0.9993, 0.0825], ["Si", 0.7443, 0.2524, 0.0823], ["Si", 0.4975, 0.5018, 0.0841], ["Si", 0.7461, 0.7554, 0.084], ["Si", 0.1311, 0.3877, 0.0355], ["Si", 0.367, 0.1277, 0.0451], ["Si", 0.12, 0.8684, 0.0409], ["Si", 0.3773, 0.6289, 0.0433], ["Si", 0.613, 0.3767, 0.0389], ["Si", 0.876, 0.1228, 0.0436], ["Si", 0.6321, 0.8814, 0.0375], ["Si", 0.8645, 0.6284, 0.0419], ["Si", 0.0087, 0.2363, 0.0018], ["Si", 0.2248, 0.0236, 0.0042], ["Si", 0.9791, 0.7543, 0.9973], ["Si", 0.2441, 0.4396, 0.9713], ["Si", 0.467, 0.2578, 0.9995], ["Si", 0.7922, 0.98, 0.9963], ["Si", 0.5162, 0.7348, 0.0008], ["Si", 0.7208, 0.526, 0.9993], ["Sr", 0.204, 0.3947, 0.8457], ["Sr", 0.4562, 0.9546, 0.737], ["O", 0.2335, 0.2335, 0.7941], ["O", 0.8989, 0.9363, 0.551], ["O", 0.2332, 0.8826, 0.8163], ["O", 0.6915, 0.1496, 0.5453], ["O", 0.8479, 0.7798, 0.6395], ["Y", 0.9667, 0.6968, 0.6863], ["O", 0.4615, 0.7875, 0.9559], ["O", 0.9659, 0.3246, 0.7754], ["Y", 0.4407, 0.2502, 0.9008], ["Y", 0.5629, 0.9831, 0.9284], ["O", 0.5175, 0.2795, 0.6255], ["O", 0.5435, 0.6365, 0.8597], ["O", 0.7736, 0.3903, 0.5269], ["O", 0.6987, 0.6607, 0.5689], ["O", 0.6656, 0.2659, 0.8098], ["O", 0.302, 0.572, 0.9582], ["O", 0.5608, 0.4815, 0.4643], ["Y", 0.8507, 0.1306, 0.5839], ["O", 0.4306, 0.3758, 0.8467], ["Sr", 0.457, 0.2943, 0.7727], ["O", 0.2701, 0.9796, 0.9586], ["O", 0.4722, 0.9618, 0.6382], ["O", 0.8082, 0.0329, 0.8132], ["O", 0.3456, 0.5175, 0.6327], ["Y", 0.0965, 0.7358, 0.8527], ["O", 0.5588, 0.8515, 0.8028], ["O", 0.2078, 0.009, 0.7264], ["Y", 0.473, 0.5913, 0.9193], ["Y", 0.8783, 0.9495, 0.8789], ["O", 0.8612, 0.8784, 0.4317], ["O", 0.0757, 0.7285, 0.5433], ["O", 0.4333, 0.2233, 0.5378], ["O", 0.3615, 0.7524, 0.7505], ["O", 0.246, 0.1972, 0.884], ["Sr", 0.2735, 0.0525, 0.655], ["O", 0.8862, 0.3699, 0.4393], ["O", 0.6802, 0.8989, 0.882], ["O", 0.5706, 0.4129, 0.9164], ["Y", 0.1094, 0.1078, 0.9188], ["O", 0.8986, 0.7836, 0.842], ["O", 0.7138, 0.2033, 0.4581], ["O", 0.6928, 0.3256, 0.7089], ["O", 0.0504, 0.5214, 0.4673], ["Y", 0.9645, 0.3969, 0.5179], ["O", 0.5222, 0.0112, 0.4654], ["O", 0.8568, 0.3037, 0.6278], ["Y", 0.5315, 0.0852, 0.5829], ["O", 0.6707, 0.9857, 0.7111], ["O", 0.9484, 0.2633, 0.9562], ["O", 0.144, 0.3065, 0.6878], ["Y", 0.3883, 0.746, 0.8189], ["O", 0.3771, 0.3688, 0.4336], ["O", 0.8865, 0.8676, 0.9816], ["Y", 0.8393, 0.9814, 0.748], ["O", 0.2924, 0.7065, 0.8835], ["Y", 0.391, 0.8932, 0.504], ["Y", 0.9677, 0.4725, 0.9212], ["Sr", 0.9439, 0.5478, 0.789], ["O", 0.5565, 0.462, 0.5527], ["O", 0.4516, 0.0881, 0.7936], ["Sr", 0.081, 0.3757, 0.6139], ["O", 0.4254, 0.178, 0.7019], ["O", 0.1656, 0.714, 0.6891], ["O", 0.2622, 0.2374, 0.6071], ["Y", 0.6636, 0.8777, 0.6557], ["Y", 0.3934, 0.3881, 0.5809], ["O", 0.1426, 0.6573, 0.7939], ["Y", 0.5918, 0.623, 0.5109], ["Y", 0.886, 0.3259, 0.7024], ["O", 0.7566, 0.0458, 0.9527], ["O", 0.9316, 0.5222, 0.5745], ["O", 0.2039, 0.7758, 0.4685], ["O", 0.3625, 0.3381, 0.9714], ["O", 0.035, 0.5431, 0.8651], ["Y", 0.1196, 0.1903, 0.7423], ["Y", 0.3452, 0.342, 0.6737], ["O", 0.6107, 0.6237, 0.9811], ["Y", 0.7432, 0.4538, 0.5882], ["Sr", 0.731, 0.988, 0.4931], ["Y", 0.2004, 0.6088, 0.512], ["O", 0.534, 0.1772, 0.9633], ["O", 0.1541, 0.3979, 0.9341], ["Y", 0.6339, 0.4321, 0.8477], ["O", 0.3751, 0.8754, 0.4299], ["O", 0.7963, 0.4705, 0.9609], ["Y", 0.606, 0.0548, 0.8322], ["O", 0.883, 0.531, 0.7089], ["O", 0.0819, 0.9035, 0.9025], ["Y", 0.0708, 0.9109, 0.5149], ["O", 0.0422, 0.6815, 0.9585], ["O", 0.2067, 0.4265, 0.5428], ["O", 0.5295, 0.907, 0.5497], ["O", 0.3975, 0.6869, 0.5226], ["Y", 0.1648, 0.8201, 0.7513], ["O", 0.5443, 0.7135, 0.6714], ["O", 0.9517, 0.8182, 0.7377], ["Y", 0.8873, 0.7337, 0.575], ["Y", 0.3598, 0.6404, 0.6935], ["Y", 0.612, 0.1784, 0.6751], ["Y", 0.6967, 0.7431, 0.8333], ["Y", 0.2285, 0.7815, 0.9413], ["O", 0.2413, 0.9957, 0.5336], ["Y", 0.7345, 0.2722, 0.9343], ["O", 0.9636, 0.1315, 0.8747], ["O", 0.4223, 0.4682, 0.7198], ["O", 0.7167, 0.5651, 0.7991], ["Y", 0.291, 0.0707, 0.8306], ["Y", 0.6024, 0.2988, 0.5064], ["O", 0.2099, 0.2251, 0.4672], ["Sr", 0.4743, 0.7272, 0.5973], ["O", 0.6979, 0.7409, 0.4668], ["O", 0.7044, 0.0582, 0.6249], ["O", 0.0162, 0.2295, 0.5512], ["O", 0.8198, 0.3714, 0.8792], ["Sr", 0.6498, 0.5395, 0.7251], ["O", 0.9303, 0.1299, 0.7208], ["O", 0.6363, 0.1671, 0.8892], ["O", 0.1171, 0.1284, 0.99], ["Y", 0.8608, 0.2356, 0.8258], ["O", 0.4406, 0.0373, 0.8793], ["O", 0.0133, 0.0242, 0.4638], ["Y", 0.2224, 0.2019, 0.5342]]}, "structure_after_r2scan": {"lattice_angstrom": [[10.88, 0.0, 0.0], [0.0, 10.88, 0.0], [0.0, 0.0, 32.345]], "sites_fractional": [["Si", 0.9739, 0.9736, 0.4193], ["Si", 0.2672, 0.2671, 0.4246], ["Si", 0.9826, 0.4705, 0.4252], ["Si", 0.2575, 0.7724, 0.4191], ["Si", 0.4788, 0.9796, 0.4177], ["Si", 0.7763, 0.2637, 0.4189], ["Si", 0.4897, 0.4619, 0.4214], ["Si", 0.7596, 0.7628, 0.4206], ["Si", 0.1259, 0.3721, 0.3812], ["Si", 0.3705, 0.1267, 0.38], ["Si", 0.1182, 0.8732, 0.3768], ["Si", 0.3751, 0.6177, 0.384], ["Si", 0.63, 0.3686, 0.377], ["Si", 0.8799, 0.1231, 0.3776], ["Si", 0.6247, 0.873, 0.3773], ["Si", 0.8739, 0.6166, 0.383], ["Si", 0.0038, 0.2498, 0.3365], ["Si", 0.2478, 0.0008, 0.3365], ["Si", 0.9951, 0.7425, 0.337], ["Si", 0.2492, 0.4998, 0.3382], ["Si", 0.4993, 0.2459, 0.3363], ["Si", 0.7494, 0.0012, 0.336], ["Si", 0.4959, 0.7448, 0.3376], ["Si", 0.75, 0.5006, 0.3366], ["Si", 0.125, 0.125, 0.2943], ["Si", 0.375, 0.375, 0.2943], ["Si", 0.125, 0.625, 0.2943], ["Si", 0.375, 0.875, 0.2943], ["Si", 0.625, 0.125, 0.2943], ["Si", 0.875, 0.375, 0.2943], ["Si", 0.625, 0.625, 0.2943], ["Si", 0.875, 0.875, 0.2943], ["Si", 0.0, 0.0, 0.2523], ["Si", 0.25, 0.25, 0.2523], ["Si", 0.0, 0.5, 0.2523], ["Si", 0.25, 0.75, 0.2523], ["Si", 0.5, 0.0, 0.2523], ["Si", 0.75, 0.25, 0.2523], ["Si", 0.5, 0.5, 0.2523], ["Si", 0.75, 0.75, 0.2523], ["Si", 0.125, 0.375, 0.2102], ["Si", 0.375, 0.125, 0.2102], ["Si", 0.125, 0.875, 0.2102], ["Si", 0.375, 0.625, 0.2102], ["Si", 0.625, 0.375, 0.2102], ["Si", 0.875, 0.125, 0.2102], ["Si", 0.625, 0.875, 0.2102], ["Si", 0.875, 0.625, 0.2102], ["Si", 0.0, 0.25, 0.1682], ["Si", 0.25, 0.0, 0.1682], ["Si", 0.0, 0.75, 0.1682], ["Si", 0.25, 0.5, 0.1682], ["Si", 0.5, 0.25, 0.1682], ["Si", 0.75, 0.0, 0.1682], ["Si", 0.5, 0.75, 0.1682], ["Si", 0.75, 0.5, 0.1682], ["Si", 0.125, 0.125, 0.1261], ["Si", 0.375, 0.375, 0.1261], ["Si", 0.125, 0.625, 0.1261], ["Si", 0.375, 0.875, 0.1261], ["Si", 0.625, 0.125, 0.1261], ["Si", 0.875, 0.375, 0.1261], ["Si", 0.625, 0.625, 0.1261], ["Si", 0.875, 0.875, 0.1261], ["Si", 0.0024, 0.9968, 0.0854], ["Si", 0.2437, 0.2588, 0.0838], ["Si", 0.0018, 0.5018, 0.0812], ["Si", 0.2554, 0.7473, 0.0838], ["Si", 0.5027, 0.9983, 0.0832], ["Si", 0.7441, 0.252, 0.0828], ["Si", 0.4964, 0.5045, 0.0836], ["Si", 0.7478, 0.7541, 0.0843], ["Si", 0.1311, 0.3852, 0.0353], ["Si", 0.3686, 0.1261, 0.0459], ["Si", 0.1227, 0.8673, 0.0424], ["Si", 0.3666, 0.6172, 0.0404], ["Si", 0.6145, 0.3762, 0.039], ["Si", 0.8749, 0.1204, 0.0453], ["Si", 0.6316, 0.8792, 0.0382], ["Si", 0.8674, 0.6276, 0.0421], ["Si", 0.0064, 0.2325, 0.0038], ["Si", 0.2246, 0.024, 0.0052], ["Si", 0.9822, 0.7572, 0.9986], ["Si", 0.2435, 0.4273, 0.9705], ["Si", 0.4699, 0.2541, 0.0], ["Si", 0.7922, 0.9787, 0.9985], ["Si", 0.5134, 0.731, 0.0029], ["Si", 0.7232, 0.526, 0.9994], ["Sr", 0.2181, 0.3942, 0.8397], ["Sr", 0.4779, 0.949, 0.7365], ["O", 0.2463, 0.2279, 0.7913], ["O", 0.8943, 0.9301, 0.5516], ["O", 0.2446, 0.8833, 0.8154], ["O", 0.6751, 0.1161, 0.5397], ["O", 0.8554, 0.7722, 0.6396], ["Y", 0.9781, 0.6942, 0.6865], ["O", 0.4612, 0.7849, 0.9574], ["O", 0.9746, 0.3312, 0.7772], ["Y", 0.4491, 0.2493, 0.9002], ["Y", 0.57, 0.9806, 0.9294], ["O", 0.5527, 0.3281, 0.6253], ["O", 0.5498, 0.6349, 0.8608], ["O", 0.7884, 0.3244, 0.5411], ["O", 0.6957, 0.6504, 0.5701], ["O", 0.68, 0.2624, 0.8112], ["O", 0.2954, 0.5552, 0.951], ["O", 0.5657, 0.4798, 0.4644], ["Y", 0.8372, 0.1347, 0.5778], ["O", 0.4446, 0.3674, 0.8435], ["Sr", 0.4866, 0.2876, 0.7693], ["O", 0.2726, 0.9837, 0.9594], ["O", 0.467, 0.9286, 0.6301], ["O", 0.8218, 0.0305, 0.814], ["O", 0.3522, 0.5181, 0.6318], ["Y", 0.1092, 0.7325, 0.8538], ["O", 0.5723, 0.8492, 0.8036], ["O", 0.2259, 0.0028, 0.7249], ["Y", 0.4745, 0.5922, 0.9208], ["Y", 0.8941, 0.9472, 0.8794], ["O", 0.8639, 0.8711, 0.4318], ["O", 0.0692, 0.7232, 0.5424], ["O", 0.4368, 0.2181, 0.5389], ["O", 0.3758, 0.7494, 0.7508], ["O", 0.257, 0.1994, 0.8809], ["Sr", 0.2915, 0.0485, 0.6548], ["O", 0.8782, 0.3646, 0.4403], ["O", 0.6931, 0.8988, 0.8834], ["O", 0.573, 0.4123, 0.9162], ["Y", 0.1211, 0.123, 0.9193], ["O", 0.9098, 0.7785, 0.8424], ["O", 0.7115, 0.1932, 0.4567], ["O", 0.6999, 0.3253, 0.716], ["O", 0.0409, 0.5105, 0.4704], ["Y", 0.9698, 0.3836, 0.5237], ["O", 0.5111, 0.0073, 0.4658], ["O", 0.8347, 0.2842, 0.6339], ["Y", 0.5249, 0.0518, 0.5766], ["O", 0.6903, 0.9745, 0.7083], ["O", 0.9412, 0.2604, 0.959], ["O", 0.1676, 0.294, 0.6869], ["Y", 0.3987, 0.7455, 0.8201], ["O", 0.3791, 0.3662, 0.4353], ["O", 0.8881, 0.8689, 0.9826], ["Y", 0.85, 0.975, 0.7489], ["O", 0.3028, 0.713, 0.8837], ["Y", 0.3817, 0.876, 0.5008], ["Y", 0.9724, 0.464, 0.9213], ["Sr", 0.9525, 0.5556, 0.7912], ["O", 0.5692, 0.4506, 0.5475], ["O", 0.469, 0.0847, 0.7921], ["Sr", 0.0883, 0.3568, 0.6172], ["O", 0.4554, 0.1703, 0.6927], ["O", 0.1761, 0.7074, 0.6906], ["O", 0.2867, 0.2386, 0.6083], ["Y", 0.6713, 0.8702, 0.653], ["Y", 0.4016, 0.3922, 0.5787], ["O", 0.1609, 0.6532, 0.7954], ["Y", 0.5867, 0.6245, 0.5115], ["Y", 0.8918, 0.3265, 0.7121], ["O", 0.7543, 0.0469, 0.9556], ["O", 0.9271, 0.5081, 0.577], ["O", 0.2077, 0.7645, 0.4675], ["O", 0.3645, 0.3298, 0.9715], ["O", 0.0485, 0.5395, 0.8664], ["Y", 0.1364, 0.1798, 0.7403], ["Y", 0.3675, 0.3404, 0.6712], ["O", 0.6115, 0.6227, 0.9822], ["Y", 0.7307, 0.4382, 0.5925], ["Sr", 0.7223, 0.9672, 0.4899], ["Y", 0.1932, 0.6003, 0.5117], ["O", 0.5377, 0.1756, 0.9634], ["O", 0.1504, 0.3691, 0.936], ["Y", 0.6414, 0.4309, 0.8487], ["O", 0.3733, 0.8696, 0.4279], ["O", 0.7979, 0.475, 0.9598], ["Y", 0.6197, 0.0533, 0.8335], ["O", 0.8934, 0.5317, 0.7113], ["O", 0.0923, 0.9035, 0.9017], ["Y", 0.0667, 0.91, 0.5179], ["O", 0.0482, 0.6882, 0.9596], ["O", 0.2009, 0.418, 0.5441], ["O", 0.5326, 0.8777, 0.5429], ["O", 0.3879, 0.6696, 0.5241], ["Y", 0.1794, 0.8156, 0.7517], ["O", 0.5553, 0.7081, 0.6729], ["O", 0.9664, 0.8143, 0.7383], ["Y", 0.8839, 0.7212, 0.5752], ["Y", 0.3703, 0.6355, 0.6945], ["Y", 0.6458, 0.1979, 0.6672], ["Y", 0.705, 0.7415, 0.836], ["Y", 0.2321, 0.7865, 0.9416], ["O", 0.248, 0.9874, 0.5351], ["Y", 0.7362, 0.271, 0.9367], ["O", 0.9739, 0.132, 0.8761], ["O", 0.4357, 0.4643, 0.7195], ["O", 0.7248, 0.5652, 0.8004], ["Y", 0.3062, 0.07, 0.8294], ["Y", 0.6073, 0.2828, 0.5069], ["O", 0.213, 0.2221, 0.4682], ["Sr", 0.4644, 0.7219, 0.5988], ["O", 0.698, 0.7342, 0.4658], ["O", 0.6925, 0.0508, 0.6198], ["O", 0.0285, 0.215, 0.5565], ["O", 0.8273, 0.37, 0.8801], ["Sr", 0.6601, 0.5458, 0.726], ["O", 0.9429, 0.1274, 0.7249], ["O", 0.644, 0.1666, 0.8901], ["O", 0.1158, 0.1267, 0.991], ["Y", 0.8718, 0.2354, 0.8273], ["O", 0.451, 0.0349, 0.8786], ["O", 0.0166, 0.0155, 0.4647], ["Y", 0.2314, 0.1951, 0.5343]]}, "definitions": "The barrier for holes is the channel's valence edge less the insulator's, and that for electrons is the insulator's conduction edge less the channel's. By our own rule, the glass's valence edge passes over one filled level for every 20 anions, which in oxides usually puts it 0.2 to 0.7 eV under the highest, and with nitrogen can put it further. Its conduction edge passes over up to as many empty levels that are spread over fewer than ten atoms.", "run_times": ["r²SCAN and HSE06 on the channel's crystal in our DFT code (8 atoms): 26 s on 16 vCPUs (Intel Xeon).", "melt, quench and vibrations of the glass with PET-MAD, 6 runs (96 atoms): 1,679 to 1,989 s each on 4 vCPUs (AMD EPYC).", "r²SCAN relaxation of the glass in our DFT code, 6 runs (96 atoms): 78 to 909 s each on 16 vCPUs (AMD EPYC, Intel Xeon).", "levels of the glass in our DFT code, once with HSE06 and twice with dielectric-dependent PBE0, 6 runs (96 atoms): 176 to 402 s each on 16 vCPUs (AMD EPYC).", "melt and quench of the insulator on the channel with PET-MAD, 10 runs (212 atoms): 587 to 1,055 s each on 16 vCPUs (AMD EPYC, Intel Xeon).", "r²SCAN relaxation of the stack in our DFT code, 10 runs (212 atoms): 117 to 245 s each on 16 vCPUs (AMD EPYC, Intel Xeon)."]}